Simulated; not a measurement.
{"formula": "C7H9NO3", "space_group": "P2_12_12_1", "property": "electric field gradients and quadrupole couplings", "method": {"name": "r²SCAN+rVV10", "program": "dft", "known_error": "In our tests on 74 crystals, 83 quadrupole couplings of various elements lay typically 10% from the measured ones, and within 25% four times in five, though small ones can be far off."}, "notes": ["The gradients are for atoms at rest. Vzz is the tensor's principal value of largest size. A coupling is the size of eQVzz/h, for the isotope's tabulated quadrupole moment Q (Stone, IAEA, INDC(NDS)-0833, 2021). A site's number counts its element's sites in the structure's order.", "Our tests had no ²H, and no ¹⁴N in a molecule. Where water or a CH₃, NH₃ or NH₄ group turns, a measured coupling is an average, and can be far smaller.", "The remaining notes are on the crystal's structure and ground state.", "In a crystal of molecules, the gap in r²SCAN+rVV10 was typically 35 to 45% narrower than by G₀W₀ in our tests."], "caution": "Some of these results are doubtful; see the notes after them.", "values": {"sites": {"C1": {"Vzz_1e21_V_per_m2": 5.35, "asymmetry": 0.2}, "C2": {"Vzz_1e21_V_per_m2": 0.83, "asymmetry": 0.57}, "C3": {"Vzz_1e21_V_per_m2": -0.95, "asymmetry": 0.82}, "C4": {"Vzz_1e21_V_per_m2": 3.94, "asymmetry": 0.36}, "C5": {"Vzz_1e21_V_per_m2": 2.22, "asymmetry": 0.16}, "C6": {"Vzz_1e21_V_per_m2": -0.59, "asymmetry": 0.8}, "C7": {"Vzz_1e21_V_per_m2": 1.98, "asymmetry": 0.69}, "H1": {"Vzz_1e21_V_per_m2": 2.69, "asymmetry": 0.13, "isotope": "2H", "quadrupole_coupling_size_MHz": 0.186, "highest_NQR_line_MHz": 0.145}, "H2": {"Vzz_1e21_V_per_m2": 2.78, "asymmetry": 0.08, "isotope": "2H", "quadrupole_coupling_size_MHz": 0.192, "highest_NQR_line_MHz": 0.148}, "H3": {"Vzz_1e21_V_per_m2": 2.67, "asymmetry": 0.02, "isotope": "2H", "quadrupole_coupling_size_MHz": 0.184, "highest_NQR_line_MHz": 0.139}, "H4": {"Vzz_1e21_V_per_m2": 2.81, "asymmetry": 0.02, "isotope": "2H", "quadrupole_coupling_size_MHz": 0.194, "highest_NQR_line_MHz": 0.147}, "H5": {"Vzz_1e21_V_per_m2": 2.6, "asymmetry": 0.03, "isotope": "2H", "quadrupole_coupling_size_MHz": 0.18, "highest_NQR_line_MHz": 0.136}, "H6": {"Vzz_1e21_V_per_m2": 2.75, "asymmetry": 0.02, "isotope": "2H", "quadrupole_coupling_size_MHz": 0.19, "highest_NQR_line_MHz": 0.143}, "H7": {"Vzz_1e21_V_per_m2": 2.73, "asymmetry": 0.05, "isotope": "2H", "quadrupole_coupling_size_MHz": 0.189, "highest_NQR_line_MHz": 0.144}, "H8": {"Vzz_1e21_V_per_m2": 2.76, "asymmetry": 0.07, "isotope": "2H", "quadrupole_coupling_size_MHz": 0.191, "highest_NQR_line_MHz": 0.147}, "H9": {"Vzz_1e21_V_per_m2": 2.71, "asymmetry": 0.03, "isotope": "2H", "quadrupole_coupling_size_MHz": 0.187, "highest_NQR_line_MHz": 0.142}, "O1": {"Vzz_1e21_V_per_m2": -17.4, "asymmetry": 0.23, "isotope": "17O", "quadrupole_coupling_size_MHz": 10.8, "highest_NQR_line_MHz": 3.19}, "O2": {"Vzz_1e21_V_per_m2": -22.3, "asymmetry": 0.68, "isotope": "17O", "quadrupole_coupling_size_MHz": 13.8, "highest_NQR_line_MHz": 3.85}, "O3": {"Vzz_1e21_V_per_m2": -21.7, "asymmetry": 0.7, "isotope": "17O", "quadrupole_coupling_size_MHz": 13.4, "highest_NQR_line_MHz": 3.73}, "N": {"Vzz_1e21_V_per_m2": -2.8, "asymmetry": 0.01, "Vzz_axis": "at 62° to its shortest bond (to O)", "isotope": "14N", "quadrupole_coupling_size_MHz": 1.39, "highest_NQR_line_MHz": 1.04}}}, "structure": {"cell": {"a": 5.399, "b": 9.701, "c": 13.161}, "sites": [["C", "4a", 0.0492, 0.1442, 0.0794], ["C", "4a", 0.0925, 0.998, 0.7164], ["C", "4a", 0.0926, 0.841, 0.7063], ["C", "4a", 0.0915, 0.0142, 0.5216], ["C", "4a", 0.1388, 0.0038, 0.0528], ["C", "4a", 0.1572, 0.2141, 0.171], ["C", "4a", 0.1825, 0.0693, 0.6214], ["H", "4a", 0.0341, 0.4279, 0.9839], ["H", "4a", 0.0102, 0.9423, 0.0087], ["H", "4a", 0.0515, 0.3077, 0.8465], ["H", "4a", 0.0476, 0.7962, 0.7799], ["H", "4a", 0.0184, 0.1983, 0.2312], ["H", "4a", 0.0934, 0.5346, 0.7648], ["H", "4a", 0.1625, 0.3247, 0.1557], ["H", "4a", 0.2054, 0.1803, 0.6238], ["H", "4a", 0.2135, 0.0297, 0.7792], ["O", "4a", 0.1245, 0.6939, 0.4671], ["O", "4a", 0.1326, 0.5912, 0.1144], ["O", "4a", 0.1809, 0.215, 0.4336], ["N", "4a", 0.0457, 0.1141, 0.4415]], "relaxed_in": "r²SCAN+rVV10", "starting_structure": "a measured one from the Crystallography Open Database"}, "ground_state": {"method": "r²SCAN+rVV10", "program": "dft", "energy_above_hull_meV_per_atom": 371, "magnetic_order": "none"}, "notes_on_the_results": {"notes": ["Among the atoms of N, Vzz lies along 4 different directions.", "By Löwdin's projections, N's p orbital along the axis of Vzz holds 1.13 electrons, and the two across it 1.05 each on average. These counts move charge from anions to cations, so they compare only between sites with like neighbours, and to about 0.03 electron. In our tests an imbalance of under 0.2 electron followed the gradient poorly.", "Where the asymmetry is near 1, Vzz's sign and axis say little.", "The remaining notes are on the crystal's structure and ground state.", "Its volume ends 6% smaller than in the measured structure from which it began. The calculation leaves out thermal and zero-point expansion."]}, "run_times": {"this_property": ["r²SCAN+rVV10 single point with electric field gradients (80 atoms, 60 k-points): 35 s on 16 vCPUs (Intel Xeon).", "r²SCAN+rVV10 single point (80 atoms, 60 k-points): 42 s on 16 vCPUs (Intel Xeon).", "Together these used 21 vCPU-minutes."]}}